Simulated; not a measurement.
{"formula": "FePdOTe", "space_group": "P4/nmm", "property": "magnetic moments under pressure", "method": {"name": "r²SCAN, from cells of slightly less and more volume with the shape and atoms relaxed, at 0 K", "program": "dft", "known_error": "In our tests of r²SCAN on three strongly magnetic metals, the net moment's fall with pressure was within 12% of the measured one in two of them, but three times too small in YFe₂, and in 29 crystals whose d ln m/d ln V was 1 or more, another meta-GGA found no magnetic order in half, and typically differed by a factor of two in the rest."}, "notes": ["The values leave out spin–orbit coupling.", "The remaining notes are on the crystal's structure and ground state.", "r²SCAN can give a metal moments that are too large, or that the real one lacks, and can choose the wrong order."], "values": {"log_moment_slope_with_log_volume": 0.02, "hydrostatic_bulk_modulus_GPa": 81.5}, "structure": {"origin_choice": 2, "cell": {"a": 3.864, "c": 9.054}, "sites": [["Fe", "2c", 0.25, 0.25, 0.0644], ["Pd", "2c", 0.25, 0.25, 0.3532], ["O", "2a", 0.75, 0.25, 0], ["Te", "2c", 0.25, 0.25, 0.657]], "relaxed_in": "r²SCAN", "starting_structure": "a calculated one from the Open Quantum Materials Database"}, "ground_state": {"method": "r²SCAN", "program": "dft", "energy_above_hull_meV_per_atom": 183, "magnetic_order": "antiferromagnetic"}, "notes_on_the_results": {"notes": ["With 2% less and more volume (steps of 0.02 in ln V), and the shape and atoms relaxed, in the same magnetic order, the pressure changes by +1.72 and −1.54 GPa, which is a bulk modulus of 81.5 GPa. Each 1% of volume changes a by 0.21% and c by 0.58%.", "The integral of the spin density's size, which is 1.03 μB per atom, changes by −0.04% when squeezed and by +0.02% when stretched, so d ln m/d ln V is 0.02."]}, "run_times": {"this_property": ["r²SCAN relaxation in a fixed cell, 6 runs (16 atoms, 336 k-points, spin-polarised): from 28 s (2 steps) to 51 s (5 steps) on 16 vCPUs (AMD EPYC), summing to 3.9 min."]}}